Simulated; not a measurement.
{"formula": "Hf2Ti2C3", "space_group": "C2/m", "property": "surface energy and work function", "of": {"face": "(1 0 0)", "termination": "half a plane of C, with Hf at 1.25 Å beneath it as cut"}, "method": {"name": "r²SCAN on a slab", "program": "dft", "known_error": "In our r²SCAN tests, work functions were 0.2 eV too low on average and up to 0.7 (37 faces of 16 crystals), and five elements' mean surface energies within 21% of measurement; compounds' are untested."}, "notes": ["The surface stress is rough: in our test on one face of a metal, it went from 0.8 to 1.9 N/m with the mesh and the thickness.", "The cut leaves half of one plane on each side, and a face that ends in a whole plane can have very different values.", "The cut breaks 22.9 Hf–Ti (3.21 Å), 11.4 Hf–C (2.28 Å), 5.7 Hf–Hf (3.22 Å) and 5.7 Ti–C (2.16 Å) bonds per nm², for the two new faces together.", "The slab is bare and stoichiometric. A learned potential (PET-OMat) chose its cut and starting positions, from which r²SCAN relaxed it. A reconstruction may have been missed, and no other thickness was tried.", "The values leave out spin–orbit coupling."], "values": {"surface_energy_J_per_m2": 2.98, "work_function_eV": 4.87, "tensile_surface_stress_averaged_over_directions_N_per_m": 0.1, "outer_atoms_move_out_from_slab_middle_A": {"C": -0.24}}, "structure": {"cell": {"a": 10.714, "b": 3.222, "c": 5.432, "beta": 103.6}, "sites": [["Hf", "4i", 0.3805, 0, 0.1331], ["Ti", "4i", 0.1422, 0, 0.3557], ["C", "2a", 0, 0, 0], ["C", "4i", 0.2496, 0, 0.7401]], "relaxed_in": "r²SCAN", "starting_structure": "a calculated one from the Alexandria database", "slab": {"atoms": 42, "thickness_A": 15.6, "surface_cell": {"a": 5.43, "b": 6.44, "gamma": 90.0}}}, "ground_state": {"method": "r²SCAN", "program": "dft", "energy_above_hull_meV_per_atom": 13, "magnetic_order": "none"}, "notes_on_the_results": {"notes": ["Another cut of this face gives 3.31 J/m², as the mean of its two sides."]}, "run_times": {"this_property": ["The learned potential PET-OMat, first guess at the structure, which DFT may not use (7 atoms): 9 s on 4 vCPUs (Intel Xeon).", "The learned potential PET-OMat, screening and relaxations of candidate slabs, 3 runs (at most 112 atoms): from 28 s (1 face) to 76 s (15 faces) on 16 vCPUs, summing to 2.6 min.", "r²SCAN relaxation in a fixed cell (21 atoms, 84 k-points, cell with vacuum, 5 steps): 4 s on one H100 GPU.", "r²SCAN relaxation in a fixed cell (28 atoms, 60 k-points, cell with vacuum, 6 steps): 2.2 min on 16 vCPUs (Intel Xeon).", "r²SCAN single point, 4 runs: from 97 s (7 atoms, 2,380 k-points) to 4.4 min (28 atoms, 119 k-points, cell with vacuum) on 4 vCPUs, summing to 9.5 min.", "r²SCAN relaxation in a fixed cell, 2 runs (cell with vacuum, 5 steps): 40 s (21 atoms, 84 k-points) and 66 s (42 atoms, 42 k-points) on 16 vCPUs (AMD EPYC).", "r²SCAN single point, 4 runs: from 26 s (7 atoms, 2,210 k-points) to 1.7 min (42 atoms, 90 k-points, cell with vacuum) on 16 vCPUs (AMD EPYC), summing to 3.5 min.", "Together these used 3.3 vCPU-hours and 4 s of an H100.", "These runs were for 4 cuts of its faces together."]}}